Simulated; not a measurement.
{"formula": "K2PtC2", "space_group": "P-3m1", "property": "band gap under pressure", "method": {"name": "r²SCAN, from cells of slightly less and more volume with the shape and atoms relaxed, at 0 K", "program": "dft", "known_error": "In our tests of r²SCAN on nine mostly stiff crystals without moments, the gap's dE/d ln V was on average 1.0 eV from the measured one and its dE/dP 7 meV per GPa, though a soft crystal's error per GPa can be many times that."}, "notes": ["The slopes leave out spin–orbit coupling, which can change them.", "The remaining notes are on the crystal's structure and ground state.", "In an intermetallic compound, boride, carbide or silicide of a transition metal, the gap in r²SCAN can be too wide as well as too narrow.", "With spin–orbit coupling a gap in r²SCAN is usually too narrow, so it needn't be nearer the real one than the gap without."], "caution": "Some of these results are doubtful; see the notes after them.", "values": {"gap_slope_with_pressure_meV_per_GPa": 31.0, "gap_slope_with_log_volume_eV": -0.92, "least_direct_gap_slope_with_log_volume_eV": -0.99, "hydrostatic_bulk_modulus_GPa": 29.6}, "structure": {"cell": {"a": 5.131, "c": 5.202}, "sites": [["K", "2d", "1/3", "2/3", 0.2783], ["Pt", "1a", 0, 0, 0], ["C", "2c", 0, 0, 0.3783]], "relaxed_in": "r²SCAN", "starting_structure": "a calculated one from the Materials Project"}, "ground_state": {"method": "r²SCAN", "program": "dft", "energy_above_hull_meV_per_atom": 0, "band_gap_eV": 1.08, "band_gap_with_spin_orbit_eV": 0.75, "magnetic_order": "none"}, "notes_on_the_results": {"notes": ["With 2% less and more volume (steps of 0.02 in ln V), and the shape and atoms relaxed, the pressure changes by +0.62 and −0.56 GPa, which is a bulk modulus of 29.6 GPa. Each 1% of volume changes a by 0.47% and c by 0.06%.", "The r²SCAN gap changes by +19 meV when squeezed and by −18 meV when stretched, so dE/d ln V is −0.92 eV and dE/dP is 31.0 meV per GPa.", "The least direct gap changes by +20 meV when squeezed and by −20 meV when stretched, so its dE/d ln V is −0.99 eV and its dE/dP is 33.6 meV per GPa.", "A slope of under 1 eV in the volume is within the method's error, so even its sign is unsure."]}, "run_times": {"this_property": ["r²SCAN relaxation in a fixed cell, 5 runs (5 atoms, 448 k-points): from 13 s (2 steps) to 24 s (4 steps) on 4 vCPUs, summing to 81 s.", "r²SCAN single point with band energies, 3 runs (5 atoms, 5×5×5 k-mesh, bands at 41 k-points): 3 s each on 4 vCPUs (AMD EPYC), summing to 9 s.", "Together these used 6.0 vCPU-minutes."]}}